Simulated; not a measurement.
{"fragment": "COOH", "formula": "CHO2", "covered_by": "tmm*, 3 in the cell, or 2.2 a nm²", "abbreviations": {"tmm": "trimethylenemethane, C4H6"}, "face": "Ru(10-15)", "about": "Part of a network of reactions for the thermal atomic layer deposition of Ru on itself. The slab was cut from the crystal at rev-vdW-DF2's lattice (a = 2.711, c = 4.276 Å), and is 7.2 Å thick, with its lowest 50% of atoms held. It has narrow (0001) terraces, between steps of both close-packed sorts. In rev-vdW-DF2's tests of this slab with Cl, CO and an adatom, a finer k-mesh than the energies' moved an energy of adsorption by up to 0.01 eV (0.6%), a wider cell (where the site was the same) by 0.01 eV (0.6%), and more held layers by 0.13 eV (7.0%), where the percentages are of those energies' mean size.", "method": "Plane-wave PAW DFT in our DFT code. rev-vdW-DF2 made the structures and vibrations, from starts that learned potentials proposed, and r²SCAN+rVV10, optB88-vdW and RPBE are single points on those structures. optB88-vdW is close kin to rev-vdW-DF2, so their agreement shows little. RPBE has no dispersion, so it binds large fragments too weakly, to the slab and to each other. A star marks what is adsorbed. Energies are electronic, with no zero-point energy unless they say so. PET-MAD ran with D3 dispersion. The slab is Ru80, with its lowest 40 atoms held, in a cell of 1.35 nm² by 25 Å, with a dipole correction. Its k-mesh is 2×2 shifted for structures and 3×3 for energies, which are extrapolated from a Gaussian smearing of 0.2 eV. Each energy had a search for lower electronic states. rev-vdW-DF2's also tested for a magnet, and the other methods have spin only where it found one. In a bond or a structure the slab's atoms are marked (s) and the layer's (l), and z is from the slab's highest atom under the layer alone. Atoms count as bonded within 1.22 times the sum of their covalent radii plus 0.1 Å, and hollows of different stacking aren't told apart. Wavenumbers are with the slab held still, so by the reduced mass the stretch of a bond to one of its atoms is too low, by up to about half where that atom is much the lighter. The layer is held still too, so the stretch of a heavy atom's bond to one of its light atoms can be several times too low. The layer's copies are spectators, and whatever the equation names is added to them. Every structure has that same count, which stay whole on the slab but are arranged anew, and its energy is taken against the layer alone, as its own search arranged it, which needn't be the lowest way. What is added can squeeze the spectators into the rest of a small cell, which can cost more than on a wide face at this coverage. Only a metal atom that is added, bare or in a complex, may bond to spectators, and not if one of its ligands is their like. Any other bond to one counts as another species, and so as another step. Whether such a layer would form, or last at a process's temperature, isn't tested here.", "the_layer_alone_in_rev-vdW-DF2": {"copies_by_their_bonds": {"C to 1 Ru (×4)": 2, "C to 1 Ru (×3)": 1}}, "known_errors": ["Against 9 binding energies of H, O and small molecules on Ru, Rh and Ir, derived from measurements, the mean absolute error was 0.33 eV (29% of the mean size) in rev-vdW-DF2, 0.49 (43%) in r²SCAN+rVV10, 0.33 (29%) in optB88-vdW and 0.29 (25%) in RPBE. In rev-vdW-DF2, all of them were too strong. RPBE's error is mostly that of NH₃ and two alkanes, which it binds too weakly or not at all. In rev-vdW-DF2, 7 differences between them of over 0.2 eV (0.61 on average) were 25% off, and 100% had the right sign. So rev-vdW-DF2 missed our pass mark (0.2 eV and 25%, with differences under 50% off and 85% right in sign). Trends between faces are barely tested. No measured case had a halogen, a precursor or a large ligand, or was on Mo or a compound.", "That check is of clean faces. Among spectators only two values were checked, water's binding among O on Ru and CO's barrier to burning among O on Rh (with 0.44 of a layer, against the measured 0.5), and the mean absolute error was 0.18 eV (20% of the mean size) in rev-vdW-DF2, 0.33 (37%) in r²SCAN+rVV10, 0.18 (21%) in optB88-vdW and 0.27 (30%) in RPBE. These are too few for a pass.", "A lower arrangement may exist. A fragment that is no step's reactant has seldom had such a start.", "Of 161 random states and tops on covered faces, a search twice as long from another seed found one lower by over 0.1 eV for 29 (18%), by 1.12 eV at most, and only a higher one for 25. It found one for 1 of the 2 that had none.", "In 14 random cases with no spin in the narrower cells, VASP's r²SCAN+rVV10 gave the saddles' heights over their two ends within 0.008 eV of this program's on average (1.0% of their mean size), and 0.04 eV at worst."], "search": "The learned potential PET-MAD relaxed 64 starts, and then 32 changes to the lowest. Some were set aside, as it bonded to a spectator (6 starts); it broke up (2 starts); a spectator broke up (1 start). Another learned potential relaxed the lowest again. DFT relaxed 4 of the proposed structures.", "reaction": "2 H2O(g) + CH4(g) → COOH* + 3.5 H2(g)", "its_energy_eV": {"covered": {"rev-vdW-DF2": 0.87, "r²SCAN+rVV10": 1.0, "optB88-vdW": 0.77, "RPBE": 1.69, "range": "0.92 eV, 85% of their mean size (0.23 eV without RPBE)", "signs": "agree"}, "clean": {"rev-vdW-DF2": 0.77, "r²SCAN+rVV10": 0.87, "optB88-vdW": 0.69, "RPBE": 1.49}}, "rise_from_the_clean_face_eV": {"rev-vdW-DF2": 0.1, "r²SCAN+rVV10": 0.13, "optB88-vdW": 0.07, "RPBE": 0.2, "range": "0.13 eV, 104% of their mean size (0.06 eV without RPBE)", "signs": "agree"}, "in_rev-vdW-DF2": {"bonded": "O to 1 Ru; C to 1 Ru", "bonded_on_the_clean_face": "O to 1 Ru; C to 1 Ru", "bonds_to_the_slab_Å": {"O1–Ru(s)": [2.12], "C2–Ru(s)": [2.03]}, "own_bonds_Å": {"O1–C2": 1.28, "C2–O3": 1.35, "O3–H4": 0.99}, "bader_charge_e": -0.5, "bader_charges_e": {"O1": -1.12, "C2": 1.14, "O3": -1.07, "H4": 0.55}, "work_function_eV": {"the_layer_alone": 4.24, "with_it": 4.12}, "wavenumbers_cm-1": "40 89 165 236 335 417 641 678 1061 1242 1363 3476", "to_the_nearest_spectators_Å": ["O3–H(l) 2.61", "O3–H(l) 3.73", "C2–H(l) 4.10"], "structure_Å": "O1 0.00 0.00 2.01; C2 0.08 -1.27 1.87; O3 0.08 -1.98 3.02; H4 0.01 -1.34 3.76; Ru(s) -0.24 0.57 -0.01; Ru(s) 0.06 -2.12 0.02; H(l) 1.61 -3.96 2.27; H(l) -2.55 -4.15 1.51; H(l) 4.16 -1.37 1.40"}, "run_times": ["a search for a fragment's layers with the learned potential PET-MAD (160 atoms): 4,257 s on 16 vCPUs (AMD EPYC).", "anneals by molecular dynamics, and relaxations with a learned potential, and not DFT (110 atoms): 30 s on one shared H100.", "relaxations with a learned potential, and not DFT, 2 runs (110 to 114 atoms): 2 to 3 s each on one shared H100.", "rev-vdW-DF2 relaxation of a slab in our DFT code, 9 runs (110 to 114 atoms): 142 to 902 s each on 16 vCPUs (AMD EPYC, Intel Xeon).", "rev-vdW-DF2 single point on a slab in our DFT code, with a search for lower electronic states, 5 runs (110 to 114 atoms): 38 to 994 s each on 16 vCPUs (AMD EPYC, Intel Xeon).", "a search for a fragment's poses with the learned potential PET-MAD (84 atoms): 868 s on 16 vCPUs (Intel Xeon).", "a search for a fragment's poses among spectators with the learned potential PET-MAD (114 atoms): 539 s on 16 vCPUs (AMD EPYC).", "r²SCAN+rVV10 single point on a slab in our DFT code, with a search for lower electronic states, 3 runs (110 to 114 atoms): 207 to 325 s each on 16 vCPUs (AMD EPYC, Intel Xeon).", "optB88-vdW single point on a slab in our DFT code, with a search for lower electronic states, 3 runs (110 to 114 atoms): 73 to 98 s each on 16 vCPUs (AMD EPYC).", "RPBE single point on a slab in our DFT code, with a search for lower electronic states, 3 runs (110 to 114 atoms): 45 to 67 s each on 16 vCPUs (AMD EPYC).", "rev-vdW-DF2 force constants of an adsorbate by finite differences in our DFT code (114 atoms): 782 s on 16 vCPUs (AMD EPYC)."]}